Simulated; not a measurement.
{"material": "amorphous Ge₃₅Si₂₆Se₃₉", "family": "selector and phase-change alloys", "design": {"base": "Se", "second": "Ge", "second_percent": 35, "third": "Si", "third_percent": 26, "fourth": null, "fourth_percent": 0}, "nominal_atomic_percent": {"Ge": 35.0, "Se": 39.0, "Si": 26.0}, "method": "One cell of this glass, which learned potentials quenched from the melt and DFT then relaxed. One cell's values scatter about the glass's. The melts were cooled under a load, which was chosen to bring six trial glasses near their measured densities. So fast a quench leaves more disorder than a real glass has, and the composition may really crystallise or unmix. VASP then calculated the cells in r²SCAN+rVV10 at one k-point, without spin. A cell counts as relaxed if no force is over 0.15 eV/Å. A learned potential proposes how the ions follow a strain or a field, and directions in which it slides are pinned. That can leave one cell's modulus a fifth too high. The moduli are Voigt's averages, an upper bound. Neighbours are counted within 0.4 Å of the sum of their covalent radii but not across four-membered rings, and their means are over the atoms. The mean bond length averages each kind of bond's median. The formation energy is from the elements' crystals and molecules, whose runs had their own cutoff and k-meshes, with no correction. The electrons' responses are plain r²SCAN's. The spectrum is of independent electrons on a finer mesh, with the empty bands raised by HSE06's shift. Tauc's line is fitted where α is 100,000 to 400,000 per cm. The index is at 1550 nm, from that spectrum alone. The index leaves out the defects' absorption, below the Tauc gap or under 0.25 eV in r²SCAN. A nearly gapless cell's index can be a fifth from the others'.", "check_against_measurements": {"summary": "Against measurements on chalcogenide films and glasses, this method's mean error, and its root-mean-square error in a change, were: density 3% low and 4% (32 cases, and 1 with no value); Young's modulus 14% low and 20% (32 cases); index 7% high and 11% (18 cases); dielectric constant κ 4% high and 24% (8 cases, and 2 with no value); Tauc gap 22% low and 29% (27 cases). Over amorphous materials of all sorts, they were 1% high and 2% for 50 bond lengths, and 1% high and 13% for 53 coordination numbers. Between like materials the Tauc gap did no better than predicting no change. There were too few cases to judge dielectric constant κ. No formation energy or thermal conductivity was compared.", "properties": {"density": {"bar": "met", "least_change_taken_as_resolved": "10%"}, "Young's modulus": {"bar": "missed, with an error in a change of 20%, against a bar of 13% and 44% for predicting no change", "least_change_taken_as_resolved": "22%"}, "refractive index": {"bar": "missed, with an error in a change of 11%, against a bar of 3.5% and 22% for predicting no change", "least_change_taken_as_resolved": "13%"}, "mean bond length": {"bar": "missed, with an error in a change of 2.7% among films, against a bar of 2% and 22% for predicting no change", "least_change_taken_as_resolved": "4%"}, "mean coordination number": {"bar": "missed, with an error in a change of 13% (15% among films), against a bar of 10% and 69% for predicting no change", "least_change_taken_as_resolved": "17%"}}, "failed": {"Tauc gap, between like materials": "an error in a change of 29%, against a bar of 9% and 24% for predicting no change"}}, "atoms_in_the_cell": {"Ge": 35, "Se": 39, "Si": 26}, "density_g_per_cm3": 4.042, "youngs_modulus_gpa": 37.783, "mean_coordination": 3.18, "mean_bond_length_angstrom": 2.402, "formation_energy_ev_per_atom": -0.081, "static_dielectric_constant": 14.911, "refractive_index": 3.5, "tauc_gap_ev": 0.962, "bulk_modulus_gpa": 27.804, "shear_modulus_gpa": 14.834, "electronic_dielectric_constant": 10.574, "hse06_gap_between_levels_at_gamma_ev": 0.675, "failures": [], "structure_from_the_learned_potential": {"cubic_cell_side_angstrom": 13.821, "positions_angstrom": {"Ge": [[4.683, 5.308, 2.841], [6.127, 2.993, 7.582], [7.909, 2.713, 4.219], [13.002, 3.651, 4.647], [4.083, 6.098, 6.273], [10.372, 3.968, 7.467], [3.451, 13.38, 13.244], [11.679, 10.128, 12.781], [2.484, 1.682, 12.176], [1.463, 3.879, 7.8], [5.844, 1.316, 4.263], [9.782, 1.525, 7.361], [9.676, 1.185, 4.882], [7.487, 10.481, 13.102], [5.73, 0.175, 0.273], [10.857, 7.077, 10.784], [5.749, 11.384, 3.055], [8.439, 11.115, 7.609], [9.505, 10.476, 11.553], [8.939, 8.469, 10.191], [4.607, 12.829, 8.462], [6.911, 1.413, 12.179], [8.573, 3.878, 12.599], [11.141, 13.032, 0.663], [7.205, 4.373, 5.855], [4.757, 6.672, 8.548], [11.719, 8.939, 1.231], [4.437, 2.095, 6.117], [11.661, 5.569, 8.943], [9.865, 6.131, 12.941], [4.842, 1.748, 2.051], [13.28, 12.064, 13.265], [6.165, 11.829, 6.814], [11.861, 1.548, 3.916], [7.17, 12.086, 1.158]], "Se": [[1.861, 13.158, 6.131], [10.029, 11.375, 5.881], [4.944, 9.825, 6.433], [9.647, 13.765, 12.665], [0.59, 10.918, 1.333], [3.547, 8.412, 3.36], [2.124, 1.839, 9.055], [9.674, 9.816, 2.363], [3.503, 12.209, 2.996], [3.313, 5.543, 13.359], [7.551, 1.139, 8.129], [8.582, 8.776, 7.881], [13.038, 9.702, 9.164], [11.233, 1.653, 1.464], [9.326, 12.24, 9.643], [8.133, 3.654, 2.001], [1.037, 6.199, 3.789], [0.881, 7.763, 11.87], [0.933, 0.997, 1.768], [1.427, 9.015, 6.479], [3.017, 11.425, 9.567], [8.375, 5.506, 7.744], [12.912, 13.012, 8.456], [7.792, 8.0, 13.529], [3.835, 9.623, 0.298], [13.135, 1.356, 12.016], [4.749, 2.626, 11.57], [11.058, 6.536, 1.08], [13.504, 4.676, 10.183], [5.121, 8.592, 10.797], [10.743, 4.609, 5.184], [7.211, 7.84, 4.182], [13.14, 2.354, 6.809], [5.98, 13.222, 10.432], [10.086, 3.26, 10.755], [2.962, 5.309, 9.655], [12.755, 13.178, 4.453], [13.798, 4.306, 0.26], [12.568, 6.671, 7.008]], "Si": [[2.187, 3.588, 13.792], [1.038, 6.543, 9.937], [2.554, 4.421, 3.637], [3.077, 3.98, 5.851], [2.74, 11.592, 0.916], [13.559, 0.118, 6.446], [13.258, 2.113, 0.405], [6.619, 12.879, 4.691], [9.392, 12.072, 2.181], [8.957, 12.805, 4.431], [6.9, 5.194, 11.347], [10.949, 1.217, 11.252], [4.222, 12.094, 11.415], [3.176, 0.656, 7.468], [5.908, 3.824, 1.392], [0.233, 7.921, 8.139], [5.193, 10.231, 12.383], [2.459, 7.427, 5.138], [10.923, 0.133, 9.071], [7.073, 7.535, 11.375], [2.562, 2.646, 2.05], [6.385, 4.88, 9.046], [5.901, 6.033, 4.755], [5.465, 9.32, 4.266], [5.296, 4.431, 12.939], [12.669, 8.633, 11.173]]}}, "structure_relaxed_by_dft": {"cubic_cell_side_angstrom": 13.768, "positions_angstrom": {"Ge": [[4.669, 5.189, 2.814], [6.063, 3.01, 7.541], [7.869, 2.694, 4.21], [13.009, 3.698, 4.711], [4.059, 6.066, 6.246], [10.315, 3.981, 7.445], [3.342, 13.325, 13.225], [11.661, 10.054, 12.78], [2.44, 1.648, 12.006], [1.358, 3.934, 7.706], [5.836, 1.273, 4.217], [9.753, 1.56, 7.355], [9.687, 1.238, 4.894], [7.511, 10.432, 13.103], [5.686, 0.121, 0.204], [10.828, 7.022, 10.793], [5.775, 11.332, 3.032], [8.417, 11.12, 7.589], [9.521, 10.44, 11.579], [8.921, 8.464, 10.22], [4.541, 12.81, 8.41], [6.826, 1.355, 12.037], [8.519, 3.828, 12.523], [11.15, 12.966, 0.677], [7.13, 4.355, 5.787], [4.734, 6.821, 8.471], [11.662, 8.875, 1.244], [4.414, 2.056, 6.04], [11.618, 5.536, 8.932], [9.782, 6.108, 12.957], [4.838, 1.701, 1.997], [13.317, 11.998, 13.245], [6.159, 11.834, 6.798], [11.853, 1.616, 3.868], [7.184, 12.073, 1.153]], "Se": [[1.788, 13.094, 6.038], [10.018, 11.307, 5.863], [4.936, 9.809, 6.393], [9.584, 13.73, 12.701], [0.637, 10.812, 1.372], [3.516, 8.382, 3.35], [2.11, 1.891, 8.933], [9.644, 9.802, 2.409], [3.541, 12.21, 3.053], [3.328, 5.507, 13.353], [7.504, 1.165, 8.113], [8.512, 8.782, 7.913], [13.065, 9.706, 9.196], [11.158, 1.659, 1.456], [9.247, 12.254, 9.614], [8.148, 3.634, 2.005], [1.028, 6.187, 3.658], [0.938, 7.731, 11.856], [0.904, 0.961, 1.781], [1.409, 8.984, 6.434], [2.982, 11.369, 9.542], [8.326, 5.513, 7.655], [12.841, 12.912, 8.39], [7.726, 7.893, 13.527], [3.933, 9.592, 0.397], [13.083, 1.308, 11.968], [4.711, 2.64, 11.457], [10.958, 6.483, 1.168], [13.483, 4.661, 10.179], [5.057, 8.52, 10.864], [10.696, 4.634, 5.15], [7.206, 7.79, 4.082], [12.997, 2.292, 6.823], [5.946, 13.129, 10.397], [10.018, 3.192, 10.678], [2.998, 5.312, 9.561], [12.643, 13.114, 4.362], [13.754, 4.285, 0.307], [12.473, 6.718, 7.018]], "Si": [[2.181, 3.515, 13.669], [1.09, 6.521, 9.906], [2.511, 4.372, 3.562], [3.047, 3.95, 5.762], [2.77, 11.529, 0.987], [13.425, 0.08, 6.376], [13.194, 2.098, 0.408], [6.661, 12.819, 4.674], [9.396, 12.055, 2.197], [8.996, 12.782, 4.436], [6.893, 5.179, 11.259], [10.893, 1.165, 11.227], [4.178, 12.032, 11.405], [3.097, 0.651, 7.368], [5.947, 3.797, 1.346], [0.247, 7.919, 8.133], [5.227, 10.217, 12.394], [2.417, 7.373, 5.116], [10.87, 0.106, 9.03], [7.044, 7.495, 11.354], [2.549, 2.596, 1.982], [6.32, 4.947, 8.965], [5.844, 6.038, 4.699], [5.456, 9.279, 4.232], [5.306, 4.409, 12.862], [12.671, 8.583, 11.16]]}}, "run_times": ["melt and quench on a learned NEP in LAMMPS, and an anneal on PET-MAD-S 1.6, 6 runs (100 atoms): 1,171 to 1,458 s each on 4 vCPUs (AMD EPYC).", "r²SCAN+rVV10 relaxation in VASP, 6 runs (100 atoms): 364 to 1,871 s each on 16 vCPUs (AMD EPYC, Intel Xeon).", "r²SCAN response to a field in VASP, 4 runs (100 atoms): 1,473 to 2,793 s each on 16 vCPUs (AMD EPYC).", "r²SCAN+rVV10 force constants in VASP, 4 runs (100 atoms): 387 to 564 s each on 16 vCPUs (AMD EPYC, Intel Xeon).", "r²SCAN+rVV10 elastic constants in VASP, 6 runs (100 atoms): 588 to 1,063 s each on 16 vCPUs (AMD EPYC, Intel Xeon).", "HSE06 levels in VASP, 4 runs (100 atoms): 150 to 187 s each on 16 vCPUs (AMD EPYC).", "r²SCAN optical spectrum in VASP, 4 runs (100 atoms): 312 to 547 s each on 16 vCPUs (AMD EPYC, Intel Xeon)."]}